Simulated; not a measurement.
{"formula": "SrZnS2", "space_group": "Pnma", "property": "spin–orbit splittings at the band edges", "method": {"name": "r²SCAN with spin–orbit coupling", "program": "dft", "known_error": "In our tests on 11 semiconductors with no atom heavier than tellurium, r²SCAN's split-off energies were typically 5% under the measured ones (in Carrier and Wei, arXiv:cond-mat/0403409), while its gaps are usually too narrow, and its spin splittings have had only one test against measurement (Sakano et al., arXiv:1205.3005)."}, "notes": ["The bands, and so the gap, were made self-consistent with spin–orbit coupling, with no atom moved.", "The crystal has an inversion, which with time reversal keeps every level twofold, so no band's spins are split.", "The remaining notes are on the crystal's structure and ground state.", "The gap in r²SCAN is typically 20 to 30% too narrow, by our tests."], "values": {"r²SCAN_gap_without_the_coupling_eV": 3.11, "r²SCAN_gap_with_the_coupling_eV": 3.1, "valence_top_at": "Γ", "conduction_bottom_at": "Γ", "valence_spin_splitting_meV": 0, "valence_spin_splitting_coefficient_α_eV_Å": 0, "conduction_spin_splitting_meV": 0, "conduction_spin_splitting_coefficient_α_eV_Å": 0}, "structure": {"cell": {"a": 6.774, "b": 3.914, "c": 14.309}, "sites": [["Sr", "4c", 0.0612, 0.25, 0.161], ["Zn", "4c", 0.3823, 0.25, 0.9362], ["S", "4c", 0.2259, 0.25, 0.5247], ["S", "4c", 0.2493, 0.25, 0.7932]], "relaxed_in": "r²SCAN", "starting_structure": "a calculated one from the Alexandria database"}, "ground_state": {"method": "r²SCAN", "program": "dft", "energy_above_hull_meV_per_atom": 82, "magnetic_order": "none"}, "notes_on_the_results": {"notes": ["Without the coupling, neither edge is a threefold level that lies clear of the other bands, so no split-off energy is given."]}, "run_times": {"this_property": ["r²SCAN+SOC single point with band energies (16 atoms, 24 k-points, with a search for the band edges over many further k-points): 23 s on 16 vCPUs (AMD EPYC)."]}}